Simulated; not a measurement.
{"property": "adsorption energy", "adsorbate": "SiHMe3", "adsorbate_name": "trimethylsilane", "adsorbate_formula": "C3H10Si", "surface": "bare CoSi₂(111), ending in a Si–Co–Si trilayer", "series": ["Adsorption of trimethylsilyl compounds, Me3SiX, on bare CoSi₂(111), ending in a Si–Co–Si trilayer, changing the group X", "Adsorption of the methylsilanes on bare CoSi₂(111), ending in a Si–Co–Si trilayer, changing the number of methyl groups", "Adsorption of SiHMe3 on bare silicides and aluminides, changing the compound"], "definition": "The energy of the slab with one adsorbate, less those of the relaxed clean slab and the free adsorbate, so that a negative one means binding. It has no zero-point, thermal or spin–orbit term.", "method": "Plane-wave PAW DFT, with a dipole correction and Gaussian smearing of 0.2 eV, extrapolated to none. r²SCAN+rVV10 relaxed the slabs at a cutoff of 570 eV with a shifted 3×3 mesh. rev-vdW-DF2 and vdW-DF2 each relaxed the lowest structure and its references again, with no search of its own (so a looser form may be lower in it) and with the slab scaled to its own lattice, at 510 eV (570 for vdW-DF2). The free adsorbate is in a box, at Γ with 0.01 eV of smearing, relaxed from a conformer that the learned potential OrbMol chose. The DFT code's cutoffs are the middle of a smooth edge, and its single points have its search for lower electronic states. The slab's runs have no spin.", "slab": "The slab was cut from the bulk crystal, with 3 Si–Co–Si trilayers. The lowest is held at the bulk's places. Its cell has 54 Si and 27 Co, and one adsorbate on one side, which is 0.91 per nm².", "search": "The learned potential PET-MAD with D3 and another learned potential proposed poses from 240 starts and 48 further moves. DFT took a few steps in 13 trials, and went on to relax 6. The search was for the whole molecule, and didn't look for its reactions, whose products may lie much lower. Starts were put in contact, so a barrier may lie between the gas and a structure here.", "known_errors": "This sort of face wasn't checked against measurements. On others r²SCAN+rVV10 mostly bound small adsorbates too strongly, with mean errors of 23% for atoms, radicals and CO on bare metals, 31% for other molecules there and 41% on bare conducting compounds. Against the RPA on its own structures, on Cu, Ru, Mo and TiN, r²SCAN+rVV10 bound molecules more strongly by 0.42 eV on average (44%, in 38 cases), and atoms and radicals by 0.45 eV (12%, in 17). rev-vdW-DF2 did so by 21% and 13%. In 70 random cases, two searches that were at least as thorough as this one differed by over 0.05 eV in five (by up to 1.2 eV, or about 50%), and in a sixth only one of them found a minimum with the molecule whole. So a lower structure is missed in a few per cent or more. In 25 cases, 1.3 to 2 times the area moved the energy by 0.02 eV on average (1%), and 0.19 at most. On ten metallic faces two more held layers moved CO's and O's energies by 0.06 eV on average (2%), and by 0.13 at most.", "adsorption_energy_eV": {"r²SCAN+rVV10": -0.53, "rev-vdW-DF2": -0.43, "vdW-DF2": -0.33}, "agreement": "The 3 functionals agree on the sign. They span 0.20 eV, or 38% of r²SCAN+rVV10's value.", "lower_product_from_another_start": {"about": "So in r²SCAN+rVV10 the whole adsorbate is at best metastable. The barrier to this wasn't calculated and may be high, and other products may lie lower.", "binding": "It is split into C3H9Si (bonded to the surface's Co) and H (bonded to the surface's Co and Si). Within the adsorbate 1 Si–H bond opened.", "energy_from_the_same_zero_eV": {"r²SCAN+rVV10": -1.61, "rev-vdW-DF2": -1.33, "vdW-DF2": -0.39}}, "log10_of_the_desorption_rate_per_s": {"about": "Only an estimate, which takes the binding energy for the barrier. Its prefactor of 1e16 per second is assumed, and could be off by two or three powers of ten. Each 0.1 eV of error in the energy is about another, and r²SCAN+rVV10 mostly binds too strongly, so the true rate is probably higher, and may lie outside the range. A reaction may come first.", "150 °C": {"r²SCAN+rVV10": 10, "range_over_the_functionals": [10, 12]}, "300 °C": {"r²SCAN+rVV10": 11, "range_over_the_functionals": [11, 13]}}, "in_r²SCAN+rVV10": {"geometry": {"about": "A bond here is a distance within 0.4 Å of the sum of two covalent radii, or 0.3 Å with H, and a partial one within about 0.7 Å.", "binding": "Its H is near enough to the surface's Si for a long or partial bond.", "bonds_to_the_surface": {"adsorbate H (which had bonds to 1 Si) to surface Si": {"ang": [1.72], "bond_index_ICOBI": [0.33]}}, "height_of_its_lowest_Si_over_the_outermost_Si_ang": 3.16, "its_most_changed_bonds_free_and_adsorbed_ang": {"Si–H": [[1.492, 1.562]], "Si–C": [[1.87, 1.854], [1.87, 1.854], [1.87, 1.855]]}, "largest_move_in_the_slab_but_for_H_ang": {"Si": 0.14}, "shortest_distance_to_its_periodic_images_ang": 6.99}, "parts_of_the_energy_eV": {"straining_the_slab": 0.05, "straining_the_adsorbate": 0.14, "joining_the_two_in_those_shapes": -0.72}, "rVV10's_term_within_the_whole_eV": -0.33, "bader_charges_e": {"net_on_the_adsorbate's_atoms": 0.01, "at_its_closest_bonds_before_and_after": {"adsorbate H (which had bonds to 1 Si)": [-0.72, -0.74], "surface Si": [0.41, 0.66]}}, "dipole_of_the_free_adsorbate_debye": 0.62, "work_function_clean_and_covered_eV": [5.33, 4.14], "structure": {"about": "In Å, from the slab's nearest atom, with z along the outward normal.", "cell_ang": [[11.259, 0.0, 0.0], [-5.629, 9.75, 0.0], [0.0, 0.0, 29.0]], "adsorbate": ["Si -0.03 0.02 3.28", "H -0.07 0.04 1.72", "C -1.81 -0.25 3.75", "H -2.42 0.59 3.42", "H -1.91 -0.35 4.83", "H -2.20 -1.15 3.28", "C 0.65 1.69 3.72", "H 0.03 2.49 3.30", "H 1.66 1.81 3.33", "H 0.67 1.82 4.80", "C 1.10 -1.40 3.67", "H 2.07 -1.27 3.19", "H 1.26 -1.48 4.75", "H 0.67 -2.34 3.32"], "nearest_atoms_of_the_slab": ["Si 0.00 0.00 0.00", "Co -1.88 1.09 -0.61", "Co 0.00 -2.18 -0.60", "Co 1.89 1.08 -0.59", "Si 1.88 3.24 0.12", "Si 1.87 -3.25 0.12", "Si -3.75 0.01 0.12", "Si -1.89 -1.10 -1.30", "Si 0.00 2.19 -1.30", "Si 3.75 0.01 0.13", "Si -1.88 3.24 0.12", "Si 1.90 -1.10 -1.30", "Si -1.87 -3.25 0.13"]}}, "as_the_other_functionals_relaxed_it": {"rev-vdW-DF2": {"lattice_longer_by_percent": 0.8, "distance_from_its_H_to_Si_ang": 1.8}, "vdW-DF2": {"lattice_longer_by_percent": 3.1, "binding": "No atom of it is within bonding distance of the surface, and it has no ordinary hydrogen bond.", "distance_from_its_H_to_Si_ang": 3.35}}, "orbital_levels_from_the_vacuum_eV": {"about": "An empty level within 1.2 eV of the vacuum is left out.", "r²SCAN+rVV10": {"free_adsorbate": {"highest_filled": -7.49}}}, "runs_below": "They are those on the slab with its adsorbate, and any that ran out of memory. The references' had like inputs, and are left out with their warnings. The first steps were stopped after six on purpose, which the DFT code can call a failure.", "run_times": ["relaxations with a learned potential, and not DFT (95 atoms): 12 s on one shared H100.", "search for poses with the learned potential PET-MAD-S 1.6.0 and D3 (95 atoms): 1,355 s on 16 vCPUs (AMD EPYC).", "r²SCAN+rVV10 first steps from several poses in the DFT code, 4 runs (95 atoms): 1,045 to 1,935 s each on 8 vCPUs (AMD EPYC, Intel Xeon).", "r²SCAN+rVV10 relaxation, 4 runs (95 atoms): 395 to 2,542 s each on 8 vCPUs (Intel Xeon).", "r²SCAN+rVV10 single point, 2 runs (95 atoms): 237 to 558 s each on 8 vCPUs (AMD EPYC).", "rev-vdW-DF2 relaxation, 2 runs (95 atoms): 200 to 1,345 s each on 8 vCPUs (AMD EPYC, Intel Xeon).", "rev-vdW-DF2 single point, 2 runs (95 atoms): 85 to 157 s each on 8 vCPUs (AMD EPYC, Intel Xeon).", "vdW-DF2 relaxation, 2 runs (95 atoms): 653 to 1,353 s each on 8 vCPUs (AMD EPYC).", "vdW-DF2 single point, 2 runs (95 atoms): 87 to 109 s each on 8 vCPUs (AMD EPYC)."]}